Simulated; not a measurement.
{"formula": "C28H18Cl6", "space_group": "P-1", "property": "spin–orbit splittings at the band edges", "method": {"name": "r²SCAN with spin–orbit coupling", "program": "dft", "known_error": "In our tests on 11 semiconductors with no atom heavier than tellurium, r²SCAN's split-off energies were typically 5% under the measured ones (in Carrier and Wei, arXiv:cond-mat/0403409), while its gaps are usually too narrow, and its spin splittings have had only one test against measurement (Sakano et al., arXiv:1205.3005)."}, "notes": ["The bands, and so the gap, were made self-consistent with spin–orbit coupling, with no atom moved.", "The crystal has an inversion, which with time reversal keeps every level twofold, so no band's spins are split.", "Coordinates of k are in the reciprocal axes of the conventional cell.", "The remaining notes are on the crystal's structure and ground state.", "In a crystal of molecules, the gap in r²SCAN+rVV10 was typically 35 to 45% narrower than by G₀W₀ in our tests."], "values": {"r²SCAN_gap_without_the_coupling_eV": 3.76, "r²SCAN_gap_with_the_coupling_eV": 3.76, "valence_top_at": "zone-boundary point k = (0.5, 0.5, 0.5)", "conduction_bottom_at": "zone-boundary point k = (0.5, 0, −0.5)", "valence_spin_splitting_meV": 0, "valence_spin_splitting_coefficient_α_eV_Å": 0, "conduction_spin_splitting_meV": 0, "conduction_spin_splitting_coefficient_α_eV_Å": 0}, "structure": {"cell": {"a": 7.666, "b": 9.055, "c": 10.222, "alpha": 66.94, "beta": 88.4, "gamma": 66.82}, "sites": [["C", "2i", -0.0006, 0.3555, 0.4244], ["C", "2i", 0.0322, 0.2068, 0.5505], ["C", "2i", 0.0678, 0.5123, 0.1797], ["C", "2i", 0.0749, 0.4892, 0.0408], ["C", "2i", 0.0995, 0.3439, 0.3103], ["C", "2i", 0.1685, 0.7638, 0.092], ["C", "2i", 0.169, 0.0446, 0.5622], ["C", "2i", 0.1996, 0.5958, 0.1947], ["C", "2i", 0.2324, 0.1788, 0.3236], ["C", "2i", 0.2677, 0.0289, 0.4492], ["C", "2i", 0.2849, 0.8454, 0.1006], ["C", "2i", 0.3512, 0.5102, 0.3068], ["C", "2i", 0.4351, 0.7566, 0.2139], ["C", "2i", 0.4699, 0.5895, 0.3167], ["H", "2i", 0.0454, 0.7834, 0.3608], ["H", "2i", 0.0541, 0.8307, 0.0017], ["H", "2i", 0.0788, 0.3929, 0.828], ["H", "2i", 0.1039, 0.5164, 0.5847], ["H", "2i", 0.2632, 0.974, 0.0192], ["H", "2i", 0.3127, 0.1654, 0.2369], ["H", "2i", 0.3728, 0.9013, 0.4593], ["H", "2i", 0.3793, 0.3791, 0.3869], ["H", "2i", 0.4099, 0.4797, 0.5976], ["Cl", "2i", 0.2209, 0.8587, 0.7219], ["Cl", "2i", 0.2991, 0.427, 0.9854], ["Cl", "2i", 0.4138, 0.146, 0.7745]], "relaxed_in": "r²SCAN+rVV10", "starting_structure": "a measured one from the Crystallography Open Database"}, "ground_state": {"method": "r²SCAN+rVV10", "program": "dft", "energy_above_hull_meV_per_atom": 193, "magnetic_order": "none"}, "notes_on_the_results": {"notes": ["Without the coupling, neither edge is a threefold level that lies clear of the other bands, so no split-off energy is given."]}, "run_times": {"this_property": ["r²SCAN single point, 2 runs (52 atoms): 6 s (18 k-points) and 24 s (80 k-points) on 16 vCPUs (AMD EPYC).", "r²SCAN single point with band energies, 3 runs (52 atoms, 18 k-points): from 12 s (bands at 30 k-points) to 29 s (bands at 66 k-points) on 16 vCPUs, summing to 61 s.", "r²SCAN+SOC single point with band energies (52 atoms, 18 k-points, with a search for the band edges over many further k-points): 28 s on 16 vCPUs (AMD EPYC).", "Together these used 32 vCPU-minutes."]}}